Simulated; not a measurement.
{"formula": "Na5GeP3", "space_group": "P2_1/c", "property": "Bader charges", "method": {"name": "r²SCAN, with Bader's analysis of the density", "program": "our DFT code", "known_error": "In our tests on over 100 crystals, our DFT code's and VASP's mean charges of an element differed by 0.01 e in the median, and by about 0.3 e at most, in perchlorates, where our DFT code's match a calculation with all the electrons."}, "notes": ["Sites are numbered by element in the order of the structure's list, and are given only where an element's atoms differ by 0.05 e or more.", "A Bader charge is not an oxidation state: in a salt it's usually smaller, and in an alloy it also counts how the atoms share the space.", "Our own script averages the atoms' charges, and gives any maximum of the density on a bond between two like atoms of a non-metal or metalloid to those atoms.", "The remaining notes are on the crystal's structure and ground state.", "The gap in r²SCAN is typically 20 to 30% too narrow, by our tests."], "caution": "The crystal's structure or ground state is in some doubt; see the notes after the results.", "values": {"mean_charges_e": {"Na": 0.81, "Ge": 0.62, "P": -1.56}, "charges_of_unlike_sites_e": {"P1": -1.35, "P2": -1.67, "P3": -1.65}, "mean_basin_volumes_Å3": {"Na": 10.3, "Ge": 17.2, "P": 41.3}}, "structure": {"cell": {"a": 8.023, "b": 7.326, "c": 15.357, "beta": 121.38}, "sites": [["Na", "4e", 0.0607, 0.0053, 0.2418], ["Na", "4e", 0.2519, 0.5323, 0.584], ["Na", "4e", 0.3338, 0.6498, 0.2583], ["Na", "4e", 0.3408, 0.1636, 0.9191], ["Na", "4e", 0.413, 0.0164, 0.5877], ["Ge", "4e", 0.0141, 0.1427, 0.5865], ["P", "4e", 0.0206, 0.1868, 0.4336], ["P", "4e", 0.2632, 0.7376, 0.4191], ["P", "4e", 0.3112, 0.2358, 0.7272]], "relaxed_in": "r²SCAN", "starting_structure": "a calculated one from the Materials Project"}, "ground_state": {"method": "r²SCAN", "program": "our DFT code", "energy_above_hull_meV_per_atom": 0, "magnetic_order": "none"}, "notes_on_the_results": {"notes": ["The remaining notes are on the crystal's structure and ground state.", "Learned potentials relaxed some other structures of this formula and put them higher, and DFT didn't calculate them, so one may still be lower."]}, "run_times": {"this_property": ["Our DFT code, r²SCAN single point with Bader charges (36 atoms, 60 k-points): 25 s on 16 vCPUs (AMD EPYC)."]}}